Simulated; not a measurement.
{"formula": "InGaAs2", "space_group": "I-42d", "property": "refractive index and optical absorption", "method": {"name": "r²SCAN+rVV10 by independent particles, moved to HSE06's gap, without excitons, local fields, phonons or spin–orbit coupling", "program": "dft", "known_error": "In our tests on 54 crystals with direct gaps over 1.2 eV, it missed the refractive index measured below the gap by 3% on average, while Abbe numbers were about a quarter too high, and absorption near the edge was often only half the measured."}, "caution": "Some of these results are doubtful; see the notes after them.", "structure": {"cell": {"a": 5.875, "c": 11.656}, "sites": [["In", "4a", 0, 0, 0], ["Ga", "4b", 0, 0, 0.5], ["As", "8d", 0.2757, 0.25, 0.125]], "relaxed_in": "r²SCAN+rVV10", "starting_structure": "a calculated one from the Alexandria database"}, "values": {"refractive_index_at_long_wavelengths": 3.36, "electronic_permittivity": 11.3, "refractive_index_at_589_nm": 3.83, "refractive_index_at_589_nm_by_polarisation": {"across c": 3.84, "along c": 3.82}, "birefringence_at_long_wavelengths": 0.017, "birefringence_at_589_nm": 0.021, "abbe_number": null, "onset_of_direct_absorption_at_1_per_μm_eV": 0.93, "onset_above_band_gap_eV": 0.07, "onset_of_direct_absorption_at_10_per_μm_eV": 2.35, "direct_absorption_at_589_nm_per_μm": 7.1, "efficiency_of_an_ideal_solar_cell_0.5_μm_thick_by_direct_absorption_percent": 26.0}, "ground_state": {"method": "r²SCAN+rVV10", "program": "dft", "energy_above_hull_meV_per_atom": 8, "magnetic_order": "none"}, "notes_on_the_results": {"notes": ["Every transition is moved up by 0.35 eV, which makes the least direct gap 0.86 eV, as in HSE06. That is also its band gap.", "The transition across r²SCAN+rVV10's least direct gap, at Γ, is allowed: its Kane energy 2|p|²/m is 17 eV, as a mean over polarisations. That is summed over the 3 transitions within about 0.03 eV of the lowest.", "The polarisations' onsets lie close together: their spread, from where one reaches 1 per μm to where all do, is 0.02 eV.", "Up to 8 eV, the mean ε₂, smoothed, has peaks of 13 at 2.8 eV and 24 at 4.8 eV.", "Light of 589 nm lies above the direct gap, so the index there is the real part of a complex one, which we haven't tested and which can change fast with the wavelength. The mean index rises by 0.6989 from 656 to 486 nm, for an Abbe number of 4.1, which doesn't count, since the crystal absorbs at or near those wavelengths.", "Sunlight (AM1.5G) offers 52.1 mA/cm² above the band gap of 0.86 eV, of which a film 500 nm thick on a mirror, with no reflection at its front, absorbs 48.9. With only the radiative loss of a perfect absorber with that gap, a film's efficiency would be 26.0%.", "Spin–orbit coupling, which is left out, narrows the band gap by 0.10 eV, and may move the onsets by as much.", "The onsets share the error of HSE06's gap. In our tests on 27 semiconductors to which it gave under 1 eV, HSE06 missed the measured gap by 0.2 eV on average.", "The remaining notes are on the crystal's structure and ground state.", "Only estimates put some other structures of this formula higher, so one may still be lower. They rest partly on a stored DFT result in the DFT code's r²SCAN, shifted by a fit to the scale of the DFT code's r²SCAN+rVV10, and partly on a structure that a learned potential relaxed, and DFT didn't.", "At its size, the gap in r²SCAN+rVV10 is typically 20 to 40% too narrow, by our tests, and can be under half the real one."]}, "run_times": {"this_property": ["HSE06 single point (8 atoms, 75 k-points): 30 s on 16 vCPUs (AMD EPYC).", "r²SCAN+rVV10 single point with independent-particle optics, 2 runs (8 atoms, 144 k-points): 31 s (1 k-point for the optics, 13 empty bands) and 7.0 min (38 empty bands) on 4 vCPUs (AMD EPYC).", "Together these used 38 vCPU-minutes."]}}